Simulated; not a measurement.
{"formula": "Fe5C2", "space_group": "C2/c", "property": "surface energy and work function", "of": {"face": "(1 0 0)", "terminations": ["Fe, with Fe at 1.07 Å and C at 1.26 Å beneath it as cut", "Fe, with C at 0.20 Å beneath it as cut"]}, "method": {"name": "r²SCAN on a slab", "program": "dft", "known_error": "In our r²SCAN tests on four faces of Fe and Ni, work functions were 0.25 to 1.0 eV too low, and Fe's mean surface energy matched measurement; other magnets' are untested."}, "notes": ["The slab was started in the crystal's magnetic order, and no other was tried at the face.", "The surface stress is rough: in our test on one face of a metal, it went from 0.8 to 1.9 N/m with the mesh and the thickness.", "The moments are sizes, for each element's outermost atoms, however deep those lie. Each is within a sphere whose radius is about 0.4 of its atom's shortest bond, so a change in that bond at the face changes the value by that alone.", "The cut breaks 51.2 Fe–Fe (2.44 to 2.66 Å) and 34.1 Fe–C (2.04 to 2.58 Å) bonds per nm², for the two new faces together.", "The slab's two sides differ, so its energy and stress are their means, and any pair of numbers is in the order of the terminations.", "The slab is bare and stoichiometric. A learned potential (PET-OMat) chose its cut and starting positions, from which r²SCAN relaxed it, with its middle held. A reconstruction may have been missed, and no other thickness was tried.", "The remaining notes are on the crystal's structure and ground state.", "r²SCAN puts the magnetic metals Cr, Fe and Co too low in energy beside many of their compounds, so one that has been made can seem unstable, most of all where that element is among its competing phases.", "r²SCAN can give a metal moments that are too large, or that the real one lacks, and can choose the wrong order."], "structure": {"cell": {"a": 11.335, "b": 4.614, "c": 5.08, "beta": 98.42}, "sites": [["Fe", "4e", 0, 0.0776, 0.25], ["Fe", "8f", 0.0951, 0.42, 0.9152], ["Fe", "8f", 0.2174, 0.0909, 0.3131], ["C", "8f", 0.1126, 0.1911, 0.585]], "relaxed_in": "r²SCAN", "starting_structure": "a calculated one from the Materials Project", "slab": {"atoms": 28, "thickness_A": 11.2, "surface_cell": {"a": 4.61, "b": 5.08, "gamma": 90.0}}}, "values": {"mean_surface_energy_J_per_m2": 2.11, "work_function_eV": [4.21, 4.16], "mean_tensile_surface_stress_averaged_over_directions_N_per_m": 1.2, "outer_atoms_move_out_from_slab_middle_A": [{"Fe": -0.09}, {"Fe": -0.15}], "moment_within_spheres_of_topmost_atoms_μB": [{"Fe": 2.56}, {"Fe": 2.44}], "their_moment_within_spheres_in_the_crystal_μB": [{"Fe": 1.9}, {"Fe": 2.46}]}, "ground_state": {"method": "r²SCAN", "program": "dft", "energy_above_hull_meV_per_atom": 173, "magnetic_order": "ferromagnetic"}, "notes_on_the_results": {"notes": ["Another cut of this face gives 2.1 J/m²."]}, "run_times": {"this_property": ["The learned potential PET-OMat, first guess at the structure, which DFT may not use (14 atoms): 11 s on 4 vCPUs (Intel Xeon).", "The learned potential PET-OMat, screening and relaxations of candidate slabs, 4 runs: from 56 s (at most 96 atoms, 1 face) to 3.4 min (at most 96 atoms, 12 faces) on 16 vCPUs (AMD EPYC), summing to 6.9 min.", "r²SCAN relaxation in a fixed cell (56 atoms, 40 k-points, spin-polarised, cell with vacuum, 7 steps): 4.6 min on 16 vCPUs (AMD EPYC).", "r²SCAN relaxation in a fixed cell, 2 runs (spin-polarised, cell with vacuum): 7 s (28 atoms, 64 k-points, 6 steps) and 10 s (56 atoms, 32 k-points, 8 steps) on one H100 GPU.", "r²SCAN single point, 5 runs (spin-polarised): from 75 s (14 atoms, 1,584 k-points) to 4.2 min (56 atoms, 77 k-points, cell with vacuum) on 16 vCPUs (AMD EPYC), summing to 11 min.", "r²SCAN single point (56 atoms, 66 k-points, spin-polarised, cell with vacuum): 7 s on one H100 GPU.", "r²SCAN relaxation in a fixed cell (42 atoms, 48 k-points, spin-polarised, cell with vacuum, 7 steps): 2.8 min on 16 vCPUs (AMD EPYC).", "r²SCAN single point, 2 runs (spin-polarised): 86 s (14 atoms, 1,404 k-points) and 2.8 min (42 atoms, 108 k-points, cell with vacuum) on 16 vCPUs (AMD EPYC).", "Together these used 7.8 vCPU-hours and 24 s of an H100.", "These runs were for 4 cuts of its faces together."]}}